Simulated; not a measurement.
{"formula": "Rb2PaIr3O12", "space_group": "R-3m", "property": "band gap", "method": {"name": "HSE06, without phonons or spin–orbit coupling", "program": "dft", "known_error": "In our one test on a magnet of a 4d or 5d metal HSE06's gap was about 2 eV wider than the measured one, and in 44 magnetic insulators of 3d metals it missed by 0.7 eV on average."}, "notes": ["Spin–orbit coupling, which is left out, may narrow this gap, as it does those of UO₃'s forms by 0.4 to 1.0 eV (Wei et al., 2025).", "Without it, HSE06's gaps for four of those are 0.3 to 1.3 eV wider than the measured ones.", "HSE06 with spin–orbit coupling isn't set up here for magnets.", "An atomic sphere holds only a third to three quarters of a 4d or 5d ion's spin.", "Coordinates of k are in the reciprocal axes of the conventional cell.", "The remaining notes are on the crystal's structure and ground state.", "Few compounds of Pa have been made, so a missing competing phase is likelier than usual.", "Without a U, r²SCAN can turn an insulating oxide or halide with moments into a metal.", "The magnetic orders were compared without spin–orbit coupling, which is strong on Ir, and can change which is lowest.", "r²SCAN can give a metal moments that are too large, or that the real one lacks, and can choose the wrong order."], "caution": "Some of these results are doubtful; see the notes after them.", "structure": {"cell": {"a": 7.186, "c": 18.824}, "sites": [["Rb", "6c", 0, 0, 0.3839], ["Pa", "3a", 0, 0, 0], ["Ir", "9d", 0.5, 0, 0.5], ["O", "18h", 0.1292, 0.8708, 0.1785], ["O", "18h", 0.1423, 0.8577, 0.9349]], "relaxed_in": "r²SCAN", "starting_structure": "a calculated one from the Alexandria database"}, "values": {"band_gap_eV": 0.73, "gap_type": "direct", "valence_top_at": "zone-boundary point k = (0.5, 0, 0.5)", "conduction_bottom_at": "zone-boundary point k = (0.5, 0, 0.5)", "least_direct_gap_eV": 0.73, "band_gap_with_spin_orbit_eV": null, "sizes_of_the_largest_moments_within_atomic_spheres_μB": {"Ir": 1.04, "O": 0.13}}, "ground_state": {"method": "r²SCAN", "program": "dft", "energy_above_hull_meV_per_atom": 37, "band_gap_eV": 0.0, "band_gap_with_spin_orbit_eV": 0.0, "magnetic_order": "ferrimagnetic"}, "notes_on_the_results": {"notes": ["Both edges belong to the minority spin.", "HSE06's state is the lower of two that were found with the d or f orbitals filled differently, by 13 meV per atom.", "HSE06's run for the gap ends with other moments than the ground state's: the net moment per formula unit goes from 0.50 to 0.00 μB.", "HSE06 can hold up moments and open a false gap in a compound of a 4d or 5d metal that is really a metal, as many ruthenates and molybdates are.", "The structure was relaxed as a metal's, since r²SCAN leaves it no gap.", "The remaining notes are on the crystal's structure and ground state.", "A non-collinear magnetic order, of which none was calculated, is likely to be lower.", "In its magnetic order, a distortion strains the crystal by up to 0.2% and shifts atoms by up to 0.02 Å, which is averaged out in the structure that is given."]}, "run_times": {"this_property": ["HSE06 single point with band energies, 3 runs (18 atoms, 60 k-points, spin-polarised): from 9.6 min to 39 min (both of those: bands at 9 k-points) on 16 vCPUs, summing to 70 min.", "PBEsol+U single point, 7 runs (18 atoms, 2×2×2 k-mesh, spin-polarised): 18 to 35 s each on 4 vCPUs (Intel Xeon), summing to 3.2 min.", "PBEsol+U search for the lowest filling of the orbitals (18 atoms, 2×2×2 k-mesh, spin-polarised, light settings): 2.0 min on 4 vCPUs (Intel Xeon).", "HSE06 single point with band energies, with its SCF unconverged, 6 runs (18 atoms, 60 k-points, spin-polarised): from 3.2 min to 9.8 min (both of those: bands at 9 k-points) on 16 vCPUs (Intel Xeon), summing to 37 min.", "Together these used 29 vCPU-hours."]}}